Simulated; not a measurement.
{"formula": "BaS", "space_group": "Fm-3m", "property": "the elastic constants, and the bulk, shear and Young's moduli, in HSE06+D3", "method": {"name": "small strains in HSE06, starting from the crystal as relaxed in HSE06+D3", "program": "dft", "run_in": "HSE06+D3", "as_run": ["The DFT code strained the relaxed crystal in HSE06+D3. Its stresses are corrected for a coarse k-mesh by runs of r²SCAN+rVV10."], "in_general": "The crystal is relaxed in HSE06, with D3 dispersion if its ground state is in HSE06+D3 or has layers, chains or molecules, and strained slightly along each independent direction, in its magnetic order. Each cell's atoms are relaxed on a coarse k-mesh, and r²SCAN's change of stress on a fine one corrects for that, except in magnetic, correlated or nearly gapless insulators. The moduli are Hill's means at 0 K. The DFT code relaxes the crystal and each strained cell's atoms, and gives the stresses. Our own scripts combine them and fit the constants."}, "notes": ["The DFT code strained the relaxed crystal in HSE06+D3. Its stresses are corrected for a coarse k-mesh by runs of r²SCAN+rVV10."], "values": {"bulk_modulus_in_HSE06+D3_in_GPa": 49, "shear_modulus_in_HSE06+D3_in_GPa": 28, "Young's_modulus_in_HSE06+D3_in_GPa": 70}, "structure": {"cell": {"a": 6.312}, "sites": [["Ba", "4a", 0, 0, 0], ["S", "4b", 0.5, 0.5, 0.5]], "relaxed_in": "HSE06+D3", "starting_structure": "a measured one from the Crystallography Open Database"}, "notes_on_the_results": {"notes": ["Elastic constants in GPa (atoms relaxed under strains of about 1%): C₁₁ = 114, C₁₂ = 16.2, C₄₄ = 18.4.", "A polycrystal, by Hill's mean: bulk modulus 48.9 GPa, shear modulus 27.5 GPa, Young's modulus 69.6 GPa, Poisson's ratio 0.26.", "Held at the hybrid's lattice and not its own, and with its atoms relaxed, r²SCAN+rVV10 gives a bulk modulus of 55.0 GPa and a shear modulus of 28.0 GPa."]}, "run_times": {"this_calculation": ["r²SCAN+rVV10 relaxation in a fixed cell for the elastic constants, 3 runs (2 atoms, 7×7×7 k-mesh, 1 step): 3 to 5 s each on 4 vCPUs (Intel Xeon), summing to 13 s.", "HSE06+D3 relaxation in a fixed cell for the elastic constants, 2 runs (2 atoms, 5×5×5 k-mesh, 1 step): 7 to 15 s each on 16 vCPUs (Intel Xeon).", "r²SCAN+rVV10 single point for the elastic constants, 4 runs (2 atoms): from 2 s (5×5×5 k-mesh) to 9 s (7×7×7 k-mesh) on 4 vCPUs (Intel Xeon), summing to 20 s.", "Together these used 8.1 vCPU-minutes."]}}